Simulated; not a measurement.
{"formula": "Mn2Fe2IrPtAl2", "space_group": "P-4m2", "property": "electric field gradients and quadrupole couplings", "method": {"name": "r²SCAN", "program": "dft", "known_error": "These runs use the DFT code's usual PAW data, as the ground state did."}, "notes": ["The gradients are for atoms at rest. Vzz is the tensor's principal value of largest size. A coupling is the size of eQVzz/h, for the isotope's tabulated quadrupole moment Q (Stone, IAEA, INDC(NDS)-0833, 2021). A site's number counts its element's sites in the structure's order.", "Spin–orbit coupling is left out, which can move the gradients at and beside Ir and Pt. In our tests it moved some heavy elements' by next to nothing, and Bi's in Bi₂Se₃ by over half.", "We haven't compared a gradient at Pt with measurement, so the known error doesn't cover it.", "The remaining notes are on the crystal's structure and ground state.", "r²SCAN puts the magnetic metals Cr, Fe and Co too low in energy beside many of their compounds, so one that has been made can seem unstable, most of all where that element is among its competing phases.", "r²SCAN can give a metal moments that are too large, or that the real one lacks, and can choose the wrong order."], "caution": "Some of these results are doubtful; see the notes after them.", "values": {"sites": {"Mn": {"Vzz_1e21_V_per_m2": 1.85, "asymmetry": 0.1, "isotope": "55Mn", "quadrupole_coupling_size_MHz": 14.7, "highest_NQR_line_MHz": 4.42}, "Fe1": {"Vzz_1e21_V_per_m2": 5.3, "asymmetry": 0.69}, "Fe2": {"Vzz_1e21_V_per_m2": 6.38, "asymmetry": 0.02}, "Ir": {"Vzz_1e21_V_per_m2": 9.35, "asymmetry": 0.93, "Vzz_axis": "along c", "isotope": "191Ir", "quadrupole_coupling_size_MHz": 184, "highest_NQR_line_MHz": 105}, "Pt": {"Vzz_1e21_V_per_m2": -10.5, "asymmetry": 0.76}, "Al": {"Vzz_1e21_V_per_m2": -0.58, "asymmetry": 0.65, "isotope": "27Al", "quadrupole_coupling_size_MHz": 2.07, "highest_NQR_line_MHz": 0.581}}}, "structure": {"cell": {"a": 4.062, "c": 6.568}, "sites": [["Mn", "2g", 0, 0.5, 0.2461], ["Fe", "1a", 0, 0, 0], ["Fe", "1c", 0.5, 0.5, 0.5], ["Ir", "1b", 0.5, 0.5, 0], ["Pt", "1d", 0, 0, 0.5], ["Al", "2g", 0, 0.5, 0.7533]], "relaxed_in": "r²SCAN", "starting_structure": "a calculated one from the Open Quantum Materials Database"}, "ground_state": {"method": "r²SCAN", "program": "dft", "energy_above_hull_meV_per_atom": 108, "magnetic_order": "ferrimagnetic"}, "notes_on_the_results": {"notes": ["By Löwdin's projections in the DFT code, Ir's d orbitals hold 8.19 electrons, and dxy + dx²−y² − (dxz + dyz)/2 − dz² is +0.02, with z along the axis of Vzz. These counts move charge from anions to cations, so they compare only between sites with like neighbours, and to about 0.03 electron. A positive imbalance makes Vzz more positive, but uneven p orbitals, which aren't counted, often outweigh it.", "The gradient at Pt is what is left of large parts that cancel.", "The gradient at Ir is less sure than the known error says.", "At Mn, Fe1, Fe2, Pt and Al, a coarser mesh of k-points may change the gradient by up to a quarter, or by 0.04 × 10²¹ V/m² where it is small.", "The gradients are those of the magnetic state, whose order, uneven filling of the orbitals or slight distortion can give a site a gradient or an asymmetry that the structure's symmetry forbids. Where it makes a site's atoms differ, the largest is given. Vzz runs from −0.74 to +1.85 at Mn and from −0.58 to −0.24 at Al. An NQR line leaves out the hyperfine field of that order, which would split it.", "Where the asymmetry is near 1, Vzz's sign and axis say little.", "The remaining notes are on the crystal's structure and ground state.", "A non-collinear magnetic order, of which none was calculated, is likely to be lower.", "In its magnetic order, a distortion shifts atoms by up to 0.02 Å, which is averaged out in the structure that is given."]}, "run_times": {"this_property": ["r²SCAN single point with electric field gradients (8 atoms, 3,528 k-points, spin-polarised): 3.1 min on 16 vCPUs (Intel Xeon).", "r²SCAN single point with electric field gradients on a coarser k-mesh as a check (8 atoms, 1,694 k-points, spin-polarised): 3.7 min on 4 vCPUs (Intel Xeon).", "r²SCAN single point (8 atoms, 810 k-points, spin-polarised): 79 s on 16 vCPUs (Intel Xeon).", "Together these used 86 vCPU-minutes."]}}